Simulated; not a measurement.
{"material": "W(110) on YAlO₃(100) (orthorhombic perovskite structure)", "family": "metal films on oxides and halides", "design": {"metal": "W(110)", "substrate": "YAlO3(100)"}, "interface": "W(110) on YAlO₃(100) (orthorhombic perovskite structure)", "metal_structure": "bcc", "model": "A clean film on a clean face, at 0 K. It is strained to a common cell with at least six of its atoms to a layer, and never to a smaller one or a multiple of that, even where the two lattices match, so it usually meets the face at many different sites. The work of adhesion is the work to part them, or twice the metal's surface energy if that is less. The contact angle follows from it by the Young–Dupré equation.", "method": "r²SCAN+rVV10 with PAW at 450 eV, in the DFT code. The learned potential PET-MAD searched for the face's reconstruction and the film's placing, and DFT relaxed the lowest that it found, with the ceramic's lower half held and the film's outer layers rigid. There is no dipole correction. Each material's crystal and surface energy, and an insulator's band edges, were calculated once beforehand, and aren't among this design's timed runs.", "check_against_measurements": {"summary": "The work of adhesion was compared with published wetting, mostly read at second hand (Harding 1970, Ogino 1973, Li 1992, Gladkikh 2015, and others). Nearly all is of liquid drops, whose works were divided by 0.78, the median ratio of the liquids' measured tensions to the calculated surface energies. On 46 pairs, changes were 0.73 J/m² off, against 0.84 for predicting none, but changes of substrate alone were no better than predicting none, and Fe, Co and Ni on silica came out about 1 J/m² too low. So the least change is supported only for a change of metal. A single contact angle, fitted to all pairs, does better, at 0.60. Pairs that reacted in the laboratory were left out, though some are allowed here, such as Ti on MgO. The angle was not scored, and the height and the barrier are unchecked. Three pairs that were found later, on Y₂O₃ and BaTiO₃, were missed by 0.4 to 0.6 J/m², and leave those figures nearly as they are. Only 16 of the listed crystals were compared, so the rest are unchecked, as are films of Sb, Bi and compounds.", "properties": {"work of adhesion": {"bar": "missed, with an error in a change of 0.73 J/m² where at most 0.45 was allowed, and 73% of signs right where 80% were needed", "least_change_taken_as_resolved": "0.8 J/m²"}}, "failed": {"a work of adhesion's change between two substrates": "an error in a change of 0.68 J/m², against a bar of 0.45 and 0.60 for predicting no change"}}, "work_of_adhesion_J_per_m2": 1.79, "work_to_part_J_per_m2": 1.79, "work_to_part_before_sides_relax_J_per_m2": 2.55, "work_to_part_by_PET_MAD_J_per_m2": 1.31, "given_back_as_sides_relax_J_per_m2": {"film": 0.17, "ceramic": 0.58}, "contact_angle_degrees": 123, "metal_surface_energy_J_per_m2": 3.91, "ceramic_surface_energy_mean_of_both_faces_J_per_m2": 1.93, "first_layer_above_highest_ceramic_atom_angstrom": 1.85, "first_layer_to_nearest_ceramic_atom": {"W–O": {"least_angstrom": 2.02, "mean_angstrom": 2.61, "film_atoms": 11, "film_atoms_near_the_least": 6, "near_means_within_angstrom": 0.35}, "W–Y": {"least_angstrom": 2.91, "mean_angstrom": 3.39, "film_atoms": 11, "film_atoms_near_the_least": 3, "near_means_within_angstrom": 0.35}, "W–Al": {"least_angstrom": 3.04, "mean_angstrom": 3.51, "film_atoms": 11, "film_atoms_near_the_least": 5, "near_means_within_angstrom": 0.35}}, "in_the_top_angstrom_of_a_cell_of_the_bare_face": "4 O, 1 Y and 2 Al", "area_angstrom2": 76.1, "film_principal_strains": [-0.007, -0.0141], "angle_as_laid_between_film_shortest_in_plane_bond_and_face_shortest_repeat_degrees": 29.7, "k_mesh": [5, 2, 1], "electron_barrier_with_HSE06_edges_eV": 3.05, "ceramic_HSE06_gap_on_its_mesh_eV": 7.38, "barrier_range_over_the_middle_atoms_eV": 0.34, "barrier_definition": "The bulk's HSE06 conduction edge, lined up on the electrostatic potential at the slab's middle atoms, less the slab's r²SCAN+rVV10 Fermi level. The range is the span of those atoms' line-ups. That span is between single sites of a thin, relaxed slab, and isn't the mean's error. In 173 test designs the innermost atoms alone moved the mean by at most about 0.25 eV.", "bulk_HSE06_and_r2SCAN_edges_seconds_on_16_CPUs": 37, "crystals": ["YAlO₃ is indexed in Pnma, with a = 5.310 Å, b = 7.362 Å, c = 5.168 Å, as DFT relaxed it. It started from the Materials Project's entry mp-3792, which PET-MAD relaxed first."], "structure_relaxed_by_PET_MAD": {"cell_angstrom": [[0.0, 5.168, 0.0], [-14.724, 0.0, 0.0], [0.0, 0.0, 29.595]], "elements": ["O", "O", "O", "O", "Y", "Y", "O", "O", "Al", "Al", "Al", "Al", "O", "O", "Y", "Y", "O", "O", "O", "O", "O", "O", "O", "O", "Y", "Y", "O", "O", "Al", "Al", "Al", "Al", "O", "O", "Y", "Y", "O", "O", "O", "O", "O", "O", "O", "O", "Y", "Y", "O", "O", "Al", "Al", "Al", "Al", "O", "O", "Y", "Y", "O", "O", "O", "O", "O", "O", "O", "O", "Y", "Y", "O", "O", "Al", "Al", "Al", "Al", "O", "O", "Y", "Y", "O", "O", "O", "O", "W", "W", "W", "W", "W", "W", "W", "W", "W", "W", "W", "W", "W", "W", "W", "W", "W", "W", "W", "W", "W", "W", "W", "W", "W", "W", "W", "W", "W", "W", "W", "W", "W", "W", "W", "W", "W", "W", "W", "W", "W", "W", "W", "W"], "positions_angstrom": [[-7.246, 1.644, 5.5], [-14.608, 1.644, 5.5], [-3.8, 1.644, 5.5], [-11.162, 1.644, 5.5], [-1.842, 2.442, 6.146], [-9.204, 2.442, 6.146], [-5.522, 4.74, 6.19], [-12.885, 4.74, 6.19], [-14.622, 0.127, 6.499], [-7.26, 0.127, 6.499], [-3.785, 0.127, 6.499], [-11.147, 0.127, 6.499], [-1.841, 0.217, 6.425], [-9.203, 0.217, 6.425], [-5.522, 2.555, 6.552], [-12.885, 2.555, 6.552], [-3.39, 3.669, 7.439], [-10.752, 3.669, 7.439], [-0.292, 3.669, 7.439], [-7.655, 3.669, 7.439], [-4.002, 1.036, 8.054], [-11.364, 1.036, 8.054], [-7.042, 1.036, 8.054], [-14.404, 1.036, 8.054], [-1.841, 5.053, 8.748], [-9.203, 5.053, 8.748], [-5.522, 3.032, 8.93], [-12.884, 3.032, 8.93], [-14.692, 2.597, 9.038], [-7.33, 2.597, 9.038], [-3.714, 2.597, 9.038], [-11.076, 2.597, 9.038], [-1.841, 2.172, 9.087], [-9.203, 2.172, 9.087], [-5.522, 0.053, 9.427], [-12.884, 0.053, 9.427], [-0.323, 4.102, 10.169], [-7.685, 4.102, 10.169], [-3.358, 4.102, 10.169], [-10.72, 4.102, 10.169], [-7.061, 1.531, 10.7], [-14.415, 1.534, 10.674], [-4.001, 1.523, 10.698], [-11.336, 1.529, 10.668], [-1.83, 2.627, 11.418], [-9.212, 2.643, 11.371], [-5.546, 4.754, 11.686], [-12.868, 4.767, 11.669], [-0.017, 0.002, 11.743], [-7.396, -0.011, 11.776], [-3.664, -0.02, 11.762], [-11.009, 0.002, 11.761], [-1.847, 0.411, 11.875], [-9.193, 0.446, 11.899], [-5.53, 2.523, 12.032], [-12.862, 2.531, 12.0], [-3.381, 3.606, 12.796], [-10.7, 3.613, 12.786], [-0.302, 3.657, 12.813], [-7.725, 3.607, 12.858], [-3.973, 0.961, 13.443], [-11.3, 1.075, 13.377], [-7.122, 1.017, 13.485], [-14.423, 1.031, 13.358], [-1.806, 5.113, 14.164], [-9.214, 5.166, 14.205], [-5.506, 2.907, 14.248], [-12.895, 2.919, 14.234], [-0.036, 2.586, 14.327], [-7.432, 2.596, 14.41], [-3.586, 2.542, 14.312], [-11.034, 2.644, 14.377], [-1.809, 2.136, 14.304], [-9.26, 2.212, 14.771], [-5.528, 5.072, 14.763], [-12.884, 5.177, 14.668], [-0.197, 4.015, 15.507], [-7.542, 4.077, 15.516], [-3.31, 3.906, 15.51], [-10.904, 4.25, 15.243], [-12.277, 6.921, 17.386], [-10.93, 4.552, 17.217], [-9.563, 7.302, 17.238], [-14.924, 6.505, 17.45], [-13.633, 4.094, 17.403], [-17.58, 6.15, 17.482], [-16.277, 3.759, 17.221], [-20.218, 5.758, 17.573], [-18.923, 8.517, 17.346], [-22.899, 5.094, 17.338], [-21.542, 8.011, 17.334], [-11.554, 8.383, 19.574], [-10.219, 6.043, 19.56], [-8.906, 3.696, 19.531], [-14.263, 7.929, 19.606], [-12.888, 5.557, 19.596], [-16.941, 7.483, 19.603], [-15.585, 5.1, 19.595], [-19.615, 7.03, 19.678], [-18.246, 4.648, 19.618], [-22.307, 6.541, 19.599], [-20.95, 4.179, 19.627], [-12.242, 6.995, 21.859], [-10.903, 4.646, 21.859], [-9.564, 7.465, 21.859], [-14.919, 6.525, 21.859], [-13.58, 4.176, 21.859], [-17.596, 6.055, 21.859], [-16.257, 3.706, 21.859], [-20.273, 5.585, 21.859], [-18.934, 8.404, 21.859], [-22.95, 5.115, 21.859], [-21.612, 7.935, 21.859], [-11.572, 8.404, 24.095], [-10.234, 6.055, 24.095], [-8.895, 3.706, 24.095], [-14.249, 7.935, 24.095], [-12.911, 5.585, 24.095], [-16.926, 7.465, 24.095], [-15.588, 5.116, 24.095], [-19.604, 6.995, 24.095], [-18.265, 4.646, 24.095], [-22.281, 6.525, 24.095], [-20.942, 4.176, 24.095]]}, "structure_relaxed_by_DFT": {"cell_angstrom": [[0.0, 5.168, 0.0], [-14.724, 0.0, 0.0], [0.0, 0.0, 29.595]], "elements": ["O", "O", "O", "O", "Y", "Y", "O", "O", "Al", "Al", "Al", "Al", "O", "O", "Y", "Y", "O", "O", "O", "O", "O", "O", "O", "O", "Y", "Y", "O", "O", "Al", "Al", "Al", "Al", "O", "O", "Y", "Y", "O", "O", "O", "O", "O", "O", "O", "O", "Y", "Y", "O", "O", "Al", "Al", "Al", "Al", "O", "O", "Y", "Y", "O", "O", "O", "O", "O", "O", "O", "O", "Y", "Y", "O", "O", "Al", "Al", "Al", "Al", "O", "O", "Y", "Y", "O", "O", "O", "O", "W", "W", "W", "W", "W", "W", "W", "W", "W", "W", "W", "W", "W", "W", "W", "W", "W", "W", "W", "W", "W", "W", "W", "W", "W", "W", "W", "W", "W", "W", "W", "W", "W", "W", "W", "W", "W", "W", "W", "W", "W", "W", "W", "W"], "positions_angstrom": [[-7.246, 1.644, 5.5], [-14.608, 1.644, 5.5], [-3.8, 1.644, 5.5], [-11.162, 1.644, 5.5], [-1.842, 2.442, 6.146], [-9.204, 2.442, 6.146], [-5.522, 4.74, 6.19], [-12.885, 4.74, 6.19], [-14.622, 0.127, 6.499], [-7.26, 0.127, 6.499], [-3.785, 0.127, 6.499], [-11.147, 0.127, 6.499], [-1.841, 0.217, 6.425], [-9.203, 0.217, 6.425], [-5.522, 2.555, 6.552], [-12.885, 2.555, 6.552], [-3.39, 3.669, 7.439], [-10.752, 3.669, 7.439], [-0.292, 3.669, 7.439], [-7.655, 3.669, 7.439], [-4.002, 1.036, 8.054], [-11.364, 1.036, 8.054], [-7.042, 1.036, 8.054], [-14.404, 1.036, 8.054], [-1.841, 5.053, 8.748], [-9.203, 5.053, 8.748], [-5.522, 3.032, 8.93], [-12.884, 3.032, 8.93], [-14.692, 2.597, 9.038], [-7.33, 2.597, 9.038], [-3.714, 2.597, 9.038], [-11.076, 2.597, 9.038], [-1.841, 2.172, 9.087], [-9.203, 2.172, 9.087], [-5.522, 0.053, 9.427], [-12.884, 0.053, 9.427], [-0.323, 4.102, 10.169], [-7.685, 4.102, 10.169], [-3.358, 4.102, 10.169], [-10.72, 4.102, 10.169], [-7.056, 1.53, 10.677], [-14.409, 1.532, 10.659], [-4.001, 1.524, 10.672], [-11.337, 1.528, 10.651], [-1.823, 2.625, 11.438], [-9.212, 2.642, 11.375], [-5.544, 4.752, 11.671], [-12.865, 4.762, 11.653], [-0.01, 0.001, 11.741], [-7.392, -0.003, 11.767], [-3.66, -0.012, 11.748], [-11.011, 0.004, 11.756], [-1.84, 0.408, 11.844], [-9.192, 0.447, 11.871], [-5.525, 2.515, 12.026], [-12.861, 2.525, 12.008], [-3.391, 3.622, 12.78], [-10.7, 3.618, 12.769], [-0.285, 3.658, 12.8], [-7.713, 3.622, 12.83], [-3.986, 0.988, 13.378], [-11.307, 1.069, 13.345], [-7.103, 1.026, 13.429], [-14.404, 1.031, 13.329], [-1.798, 5.117, 14.162], [-9.208, 5.161, 14.192], [-5.511, 2.905, 14.249], [-12.885, 2.919, 14.233], [-0.032, 2.586, 14.314], [-7.438, 2.612, 14.35], [-3.577, 2.553, 14.275], [-11.016, 2.645, 14.345], [-1.809, 2.13, 14.239], [-9.24, 2.209, 14.689], [-5.507, 5.077, 14.695], [-12.877, 5.173, 14.658], [-0.221, 4.006, 15.489], [-7.538, 4.069, 15.499], [-3.322, 3.912, 15.467], [-10.887, 4.247, 15.228], [-12.297, 6.962, 17.351], [-10.96, 4.596, 17.217], [-9.609, 7.382, 17.247], [-14.966, 6.552, 17.437], [-13.663, 4.121, 17.399], [-17.609, 6.15, 17.44], [-16.308, 3.763, 17.203], [-20.256, 5.756, 17.521], [-18.943, 8.522, 17.308], [-22.956, 5.135, 17.343], [-21.578, 8.039, 17.323], [-11.596, 8.419, 19.542], [-10.254, 6.072, 19.534], [-8.935, 3.734, 19.511], [-14.3, 7.957, 19.569], [-12.918, 5.596, 19.562], [-16.971, 7.503, 19.566], [-15.624, 5.128, 19.57], [-19.649, 7.053, 19.623], [-18.282, 4.674, 19.572], [-22.33, 6.574, 19.559], [-20.977, 4.206, 19.588], [-12.271, 7.022, 21.822], [-10.932, 4.672, 21.822], [-9.594, 7.491, 21.822], [-14.948, 6.552, 21.822], [-13.61, 4.202, 21.822], [-17.625, 6.082, 21.822], [-16.287, 3.732, 21.822], [-20.302, 5.612, 21.822], [-18.964, 8.431, 21.822], [-22.979, 5.142, 21.822], [-21.641, 7.961, 21.822], [-11.602, 8.431, 24.058], [-10.263, 6.082, 24.058], [-8.924, 3.732, 24.058], [-14.279, 7.961, 24.058], [-12.94, 5.612, 24.058], [-16.956, 7.491, 24.058], [-15.617, 5.142, 24.058], [-19.633, 7.022, 24.058], [-18.294, 4.672, 24.058], [-22.31, 6.552, 24.058], [-20.972, 4.202, 24.058]]}, "run_times": ["search of a film's placings with PET-MAD (124 atoms): 77 s on 16 vCPUs (Intel Xeon).", "r²SCAN+rVV10 relaxation of a slab, 5 runs (44 to 124 atoms): 41 to 284 s each on 16 vCPUs (AMD EPYC, Intel Xeon).", "r²SCAN+rVV10 levels of a slab (124 atoms): 65 s on 16 vCPUs (AMD EPYC)."]}